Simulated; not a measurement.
{"formula": "Sr4Sb2S", "space_group": "Cmce", "property": "Mössbauer parameters", "of": {"nucleus": "121Sb"}, "method": {"name": "r²SCAN+rVV10", "program": "dft", "known_error": "In our tests its isomer shifts missed 16 measured ones by 0.5 mm/s on average, and its quadrupole couplings missed 83 measured ones of various elements, three of them Sb's, by 10% in the median."}, "notes": ["The parameters are for atoms at rest. Velocities are for the γ ray of 37.13 keV. The coupling is eQVzz, for the ground level's tabulated quadrupole moment Q of −543 mb (Stone, IAEA, INDC(NDS)-0833, 2021).", "The isomer shift is against InSb, from the density at the nucleus by a straight line that is fitted to the measured shifts of 16 sites. In our tests that line put InSb itself at +0.47 mm/s, and not at zero. How well it ranks similar crystals hasn't been tested.", "Spin–orbit coupling is left out, which can move the gradients at and beside Sb. In our tests it moved some heavy elements' by next to nothing, and Bi's in Bi₂Se₃ by over half.", "The remaining notes are on the crystal's structure and ground state.", "The gap in r²SCAN+rVV10 is typically 20 to 30% too narrow, by our tests.", "With spin–orbit coupling a gap in r²SCAN+rVV10 is usually too narrow, so it needn't be nearer the real one than the gap without."], "structure": {"cell": {"a": 7.477, "b": 16.619, "c": 8.2}, "sites": [["Sr", "8e", 0.25, 0.022, 0.25], ["Sr", "8f", 0, 0.1793, 0.9169], ["Sb", "8f", 0, 0.1322, 0.528], ["S", "4a", 0, 0, 0]], "relaxed_in": "r²SCAN+rVV10", "starting_structure": "a calculated one from the Alexandria database"}, "values": {"sites": {"Sb": {"isomer_shift_mm_per_s": 1.27, "quadrupole_coupling_mm_per_s": 3.36, "Vzz_1e21_V_per_m2": -7.67, "asymmetry": 0.63, "Vzz_axis": "at 28° to its shortest bond (to Sr)"}}}, "ground_state": {"method": "r²SCAN+rVV10", "program": "dft", "energy_above_hull_meV_per_atom": 78, "magnetic_order": "none"}, "notes_on_the_results": {"notes": ["By Löwdin's projections, Sb's valence shell holds 1.51 s and 4.08 p electrons, of which the p orbital along the axis of Vzz holds 1.39 electrons, and the two across it 1.35 each on average. These counts move charge from anions to cations, so they compare only between sites with like neighbours, and to about 0.03 electron. In our tests an imbalance of under 0.2 electron followed the gradient poorly. In a few test crystals an s electron was worth about −19 mm/s of shift, and a p electron +1."]}, "run_times": {"this_property": ["r²SCAN+rVV10 single point with electric field gradients (14 atoms, 90 k-points): 10 s on 16 vCPUs (AMD EPYC).", "r²SCAN+rVV10 single point (14 atoms, 90 k-points): 16 s on 16 vCPUs (AMD EPYC).", "Together these used 6.9 vCPU-minutes."]}}